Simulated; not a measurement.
{"formula": "CsPbF3", "space_group": "R3c", "property": "large polarons", "method": {"name": "r²SCAN, by Fröhlich's model and Feynman's solution of it, from the band masses, the Born charges and the vibrations at Γ", "program": "dft", "known_error": "In our tests on six simple semiconductors and halides, the electrons' coupling lay within 20% of the value that follows from measurements in five (listed by Devreese, arXiv:cond-mat/0004497) and was half of it in CuCl (whose measured phonon we took from memory), and holes, edges of d or f bands and compounds of Pb, Bi or Po weren't tested."}, "notes": ["Spin–orbit coupling is left out. Where an edge is made of the levels of Pb, other than s levels, it can change that carrier's mass severalfold, and the other values change with the mass.", "Masses are in electron masses, at the polar phonons' energy from each band edge, and α is the Fröhlich coupling. The model leaves out short-range forces, which can trap a carrier whatever its α.", "Here k is in the reciprocal vectors of the cell that is given.", "The remaining notes are on the crystal's structure and ground state.", "Without spin–orbit coupling, the gap in r²SCAN of a halide of Tl or Pb is typically about 10% too narrow.", "With spin–orbit coupling a gap in r²SCAN is usually too narrow, so it needn't be nearer the real one than the gap without."], "values": {"electron_frohlich_coupling": 5.56, "electron_polaron_binding_meV": null, "electron_polaron_mass_m_e": null, "hole_frohlich_coupling": 4.49, "hole_polaron_binding_meV": 188, "hole_polaron_mass_m_e": 2.1, "mean_longitudinal_polar_phonon_meV": 39}, "structure": {"cell": {"a": 6.911, "c": 16.019}, "sites": [["Cs", "6a", 0, 0, 0], ["Pb", "6a", 0, 0, 0.2495], ["F", "18b", 0.04, 0.4622, 0.008]], "relaxed_in": "r²SCAN", "starting_structure": "a measured one from the Crystallography Open Database"}, "ground_state": {"method": "r²SCAN", "program": "dft", "energy_above_hull_meV_per_atom": 0, "magnetic_order": "none"}, "notes_on_the_results": {"notes": ["ε∞ is 2.78 and ε₀ is 13.6, and 1/ε∞ − 1/ε₀, as a mean over directions, is 0.286. The longitudinal polar modes that screen most lie at about 43 meV.", "Electrons, at a point near k = (0.06, 0.05, 0.03): the conductivity mass is 1.0, and α uses ⟨√m⟩² = 1.1. Summed over the polar modes, α is 5.56, and with a mean phonon of 39 meV the length √(ħ/2mω) is 9.6 Å. The polaron is bound by 241 meV, and its mass is 6.8. The polaron's binding and mass count as no value, since so strongly coupled a carrier may well trap itself and hop, which a large polaron's model doesn't describe. Another valley at the zone-boundary point k = (0, 0.5, 1), 0.14 eV further from the gap, is left out.", "Holes, at Γ: the conductivity mass is 0.69, and α uses ⟨√m⟩² = 0.69. Summed over the polar modes, α is 4.49, and with a mean phonon of 39 meV the length √(ħ/2mω) is 11.8 Å. The polaron is bound by 188 meV, and its mass is 2.1."]}, "run_times": {"this_property": ["r²SCAN DFPT Γ-point phonons, permittivity and Born charges with their ground state (10 atoms, 50 k-points, further k-points of its own for the field's response): 18 s on 16 vCPUs (AMD EPYC).", "r²SCAN single point with band energies (10 atoms, 50 k-points, bands at 393 k-points): 28 s on 16 vCPUs (AMD EPYC).", "r²SCAN single point with band energies, 5 runs (10 atoms, 50 k-points): from 6 s (bands at 1 k-point) to 16 s (bands at 56 k-points) on 4 vCPUs (AMD EPYC), summing to 48 s.", "Together these used 15 vCPU-minutes."]}}